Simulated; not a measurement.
{"formula": "La8AgSn2", "space_group": "C2/m", "property": "orbital make-up of the electronic states", "method": {"name": "r²SCAN, with Löwdin's projections of the states", "program": "our DFT code", "known_error": "In our tests on 61 crystals, our DFT code and VASP agreed within 0.05 eV on a centre and 1 point on a share nine times in ten, but another choice of orbitals often changes a share by 10 to 60% of itself, and typically moves a centre by 0.1 eV, or by 0.3 for an early metal's d and 0.7 for a metal's p."}, "notes": ["Our DFT code projects the states on free atoms' orbitals, made orthogonal by Löwdin's method, and our own script averages over energy, so counts and shares are approximate.", "A shell's centre is the mean energy of the middle 80% of its filled states, over all its element's atoms, and its marks are the means around their 10% and 90% points. Its count includes its share of the bonds, so a formally empty shell has one too.", "Energies are from the Fermi level, and states are counted down to −12 eV, or −17 for La 5d, Sn 5s and Sn 5p. A shell may have gaps between its marks, so its centre is a mean and needn't be a level. Weight in a distant band can pull a mark far out, and the centre too.", "Densities of states are of both spins, and are converged to about 5%, except beside narrow peaks and in dips. Those at the Fermi level are averaged over about 0.1 eV, so beside a steep edge they take in its tail.", "The rest of the states lies in shells that aren't named, such as most elements' outer s, or in no orbital, as between the atoms. Most metals' empty p shells aren't projected on, so their neighbours' counts and shares take in part of that weight.", "The d shell of La is wide enough to take in part of the neighbours' states, so its weight in the filled states and at the Fermi level can be too high.", "The f shell of La is empty in the free atom, so its count is mixed in from other states, and its weight in the filled states and at the Fermi level depends much on the projection.", "These states are calculated without spin–orbit coupling, which would split Sn 5p."], "values": {"filled_shells": {"La 5d": {"electrons_per_atom": 2.3, "centre_eV": -1.24, "lower_mark_eV": -3.7, "upper_mark_eV": -0.2}, "La 4f": {"electrons_per_atom": 0.1, "centre_eV": -0.97, "lower_mark_eV": -3.3, "upper_mark_eV": -0.1}, "Ag 4d": {"electrons_per_atom": 9.7, "centre_eV": -5.37, "lower_mark_eV": -5.5, "upper_mark_eV": -5.3}, "Sn 5s": {"electrons_per_atom": 1.3, "centre_eV": -7.22, "lower_mark_eV": -7.4, "upper_mark_eV": -6.8}, "Sn 5p": {"electrons_per_atom": 2.8, "centre_eV": -2.01, "lower_mark_eV": -2.6, "upper_mark_eV": -1.0}}, "states_at_the_fermi_level_per_eV_per_atom": 1.04, "mean_states_per_eV_per_atom_in_ranges_from_the_fermi_level": {"−1.5 to 0 eV": 0.92, "−0.3 to 0 eV": 0.91, "0 to 0.3 eV": 1.26, "0 to 1.5 eV": 1.71}, "shares_at_the_fermi_level_percent": {"La 5d": 76, "La 4f": 8, "Sn 5p": 4, "Ag 4d": 1, "the rest": 11}, "states_at_the_fermi_level_per_eV_per_atom_of_its_element": {"La 5d": 1.09, "La 4f": 0.12, "Ag 4d": 0.078, "Sn 5s": 0.02, "Sn 5p": 0.2}}, "structure": {"cell": {"a": 20.297, "b": 5.347, "c": 7.064, "beta": 106.61}, "sites": [["La", "4i", 0.0909, 0, 0.4692], ["La", "4i", 0.1552, 0, 0.9909], ["La", "4i", 0.2845, 0, 0.6934], ["La", "4i", 0.4866, 0, 0.2175], ["Ag", "2a", 0, 0, 0], ["Sn", "4i", 0.3235, 0, 0.2629]], "relaxed_in": "r²SCAN", "starting_structure": "a calculated one from the Alexandria database"}, "ground_state": {"method": "r²SCAN", "program": "our DFT code", "energy_above_hull_meV_per_atom": 42, "magnetic_order": "none"}, "notes_on_the_results": {"notes": ["Within 1.5 eV of the Fermi level the density of states, per eV and atom and averaged over about 0.1 eV, is highest (3.56) at the upper end of that range. Within 1.5 eV of the Fermi level it is lowest (0.37) at −1.40 eV."]}, "run_times": {"this_property": ["Our DFT code, r²SCAN single point with density of states (11 atoms, 294 k-points, 1,690-point k-mesh for the density of states): 1.9 min on 16 vCPUs (AMD EPYC)."]}}